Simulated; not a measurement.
{"formula": "Sr2YPd4Ge3", "space_group": "P-4m2", "property": "relaxed structure and formation energy", "method": {"name": "r²SCAN", "program": "dft", "known_error": "On alloys and other crystals with few anions or none in our tests, it missed measured formation enthalpies by 0.05 eV per atom and volumes by 1.5% on average. Its competing phases and elements may have used any of our builds. Put on one zero, their energies agreed within 0.13 meV per atom in nine of ten, but about one magnetic run in fifty ended in another state."}, "notes": ["A learned potential took the relaxation's first steps, and DFT finished it. No distortion of lower symmetry was looked for, except any that an order of spins or orbitals brings, so the crystal may be unstable against one.", "The hull is built from a list of measured and predicted phases of these elements, in the same method. Most of those were relaxed by a learned potential and then loosely by DFT, which in a few left the potential's cell as it was.", "In our tests the cohesive energies of 22 transition metals missed by 0.4 eV per atom on average, and a compound carries its elements' errors in proportion.", "The states at the Fermi level are averaged over about 0.1 eV.", "A label such as Pd1 counts that element's sites, in the structure's order.", "Our list of phases has no other structure of this formula, so none was compared."], "values": {"formation_energy_eV_per_atom": -0.781, "energy_above_hull_meV_per_atom": 72, "cohesive_energy_eV_per_atom": 4.36, "band_gap_eV": 0.0, "states_at_fermi_level_per_eV_per_atom": 0.44, "unenhanced_sommerfeld_coefficient_mJ_per_K2_per_mol_of_atoms": 1.04, "density_g_per_cm3": 7.13, "volume_Å3_per_atom": 21.15, "magnetic_order": "none", "dimensions_of_bonding": 3, "is_polar": false, "nearest_neighbours_Å": {"Pd–Ge": 2.5, "Y–Pd": 2.8, "Sr–Ge": 3.33}, "neighbours": {"Sr": "7 Ge (4 at 3.33, 2 at 3.72 and 1 at 3.82 Å), 8 Pd at 3.34 Å and 2 Y at 3.72 Å", "Y": "4 Pd at 2.80 Å, 4 Ge at 3.09 Å and 4 Sr at 3.72 Å [distorted cuboctahedron]", "Pd1 and Pd2": "4 Ge at 2.54 Å, 4 Pd at 3.09 Å and 4 Sr at 3.34 Å", "Pd3": "3 Ge (1 at 2.50 and 2 at 2.80 Å), 2 Y at 2.80 Å and 4 Sr at 3.34 Å", "Ge1": "4 Pd at 2.80 Å, 4 Y at 3.09 Å and 4 Sr at 3.72 Å [distorted cuboctahedron]", "Ge2": "5 Pd (1 at 2.50 and 4 at 2.54 Å) and 4 Sr at 3.33 Å [1 more Sr at 3.82 Å]"}, "lowest_mixture_of_other_formulas": [{"formula": "SrPdGe", "space_group": "P2_1/c", "share_of_atoms": 0.6, "formation_energy_eV_per_atom": -0.797, "structure_is_from": "Alexandria"}, {"formula": "YPd2Ge", "space_group": "Pnma", "share_of_atoms": 0.4, "formation_energy_eV_per_atom": -0.938, "structure_is_from": "the Materials Project"}], "energy_above_that_mixture_meV_per_atom": 72}, "structure": {"cell": {"a": 4.368, "c": 11.084}, "sites": [["Sr", "2g", 0, 0.5, 0.2715], ["Y", "1a", 0, 0, 0], ["Pd", "1c", 0.5, 0.5, 0.5], ["Pd", "1d", 0, 0, 0.5], ["Pd", "2g", 0, 0.5, 0.842], ["Ge", "1b", 0.5, 0.5, 0], ["Ge", "2g", 0, 0.5, 0.6166]], "relaxed_in": "r²SCAN", "before_relaxation": {"source": "a calculated one from the Alexandria database", "space_group": "P-4m2", "cell": {"a": 4.414, "c": 11.111}, "sites": [["Sr", "2g", 0, 0.5, 0.2717], ["Y", "1a", 0, 0, 0], ["Pd", "1c", 0.5, 0.5, 0.5], ["Pd", "1d", 0, 0, 0.5], ["Pd", "2g", 0, 0.5, 0.8418], ["Ge", "1b", 0.5, 0.5, 0], ["Ge", "2g", 0, 0.5, 0.6156]]}}, "notes_on_the_results": {"notes": ["The formation energy is relative to fcc Sr (ferromagnetic in r²SCAN, unlike the real metal; the moments lower that metal by about 8 meV per Sr atom), hcp Y (ferromagnetic in r²SCAN, unlike the real metal; the moments lower that metal by about 40 meV per Y atom), fcc Pd (ferromagnetic in r²SCAN, unlike the real metal; the moments lower that metal by about 10 meV per Pd atom) and diamond Ge.", "No lower state came from starting with parallel or opposed spins."]}, "run_times": {"relaxation_and_ground_state": ["The learned potential PET-MAD, first guess at the structure, which DFT may not use (10 atoms): 13 s on 4 vCPUs (AMD EPYC).", "r²SCAN single point, 8 runs: from 14 s (10 atoms, 144 k-points, light settings) to 67 s (20 atoms, 72 k-points, spin-polarised, light settings) on 4 vCPUs (AMD EPYC), summing to 4.0 min.", "r²SCAN single point, 2 runs (20 atoms, 72 k-points, spin-polarised, light settings): 24 to 29 s each on 16 vCPUs (AMD EPYC).", "r²SCAN relaxation (10 atoms, 196 k-points, 5 steps): 12 s on 16 vCPUs (AMD EPYC).", "r²SCAN single point with band energies (10 atoms, 200 k-points, bands at 121 k-points): 14 s on 16 vCPUs (AMD EPYC).", "Together these used 38 vCPU-minutes."]}}